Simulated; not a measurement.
{"material": "amorphous Ta₂O₅", "defect": "interstitial Cl", "method": "These results are calculated by density functional theory, in the hybrid HSE06 unless a key names another functional. The film is modelled by 6 periodic cells, with no surface, which were chosen from 8 for a low energy and a wide gap. First the learned potential PET-MAD-S 1.6 quenched them from the melt at about 70 K/ps, with springs to keep hot anions from pairing. r²SCAN then aged each by keeping whichever of over 100 local disturbances lowered it, and r²SCAN+rVV10 relaxed it to zero stress. Plain r²SCAN then relaxed its atoms once more. Each site is a random hollow of a cell. The film only relaxes about the defect, and isn't melted or annealed with it, so an impurity that was there during growth may be bonded otherwise. The search can move the defect by a bond or more, and to another place at each charge. Our plane-wave PAW DFT code relaxed each charge at fixed volume and spin, first in r²SCAN (500 eV) from distorted starts and from the neighbouring charges' structures, and then in HSE06 (450 eV) from the best of those, at Γ. Spin–orbit coupling and zero-point motion are left out. Charged cells have Kumagai and Oba's correction, and vertical levels that of Gake et al., both in our own code, with the film's dielectric constants from perturbation theory in r²SCAN, at Γ in one to three of its cells.", "known_error": "In our tests, mostly on vacancies, H and main-group guests in oxides and nitrides, a site's thermodynamic level in HSE06 moved by 0.05 eV in VASP at the same structures (root mean square), by 0.2 in a cell four times as large, and by 0.2 with 60% more starts, which moved a mean of six sites by 0.1. Most hardly moved, and a few by 1 eV or more. Those starts moved HSE06's vertical levels by 0.4 eV, and formation energies in both HSE06 and r²SCAN by 0.2, apart from two sites in Si₃N₄. Where we compared them, HSE06's gaps of such cells lay from about 1.5 eV under measured ones (SiO₂ and AlN) to about 1 over (Nb₂O₅), so whether a level near an edge is in a real film's gap isn't settled.", "check_against_measurements": "In HSE06, eleven vertical levels in amorphous oxides were 0.9 eV from measured absorption, photoemission and detrapping energies (root mean square), which misses our bar of 0.6, though an absorption also has the attraction that these leave out. The error in a change was 1.2 eV, against 2.1 for predicting none. HSE06's thermodynamic levels in two silicate glasses failed against redox potentials in melts: under 80% of pairs were in order, and changes were worse than predicting none. A melt compensates each charge and these cells don't, and the errors follow the defect's charge, by about 1 eV for each unit.", "definitions": "A level is the Fermi level at which two relaxed charges are equal in energy, whatever barrier lies between them. A vertical level keeps the atoms of its first charge, and has no attraction between electron and hole. Each method's edges are its own highest filled and lowest empty levels of the same cell with nothing added. They can be tail states, and they and the film's own traps can lie on the miscoordinated atoms that a fast quench leaves. U is the level at which a charge gains an electron less that at which it loses one. It is given only at sites where every carrier is on or beside the defect, so its mean needn't be the difference of the mean levels. A carrier counts as spread if under about half of it lies in a sphere of 15 atoms' volume. So small a cell can't hold a shallow, hydrogen-like state. A state with no unpaired electron is spin-restricted. Each method has its own state of each charge, which is the lowest that it found, except that one with a spread carrier has to be 0.7 eV lower to count, and one with a carrier trapped elsewhere 0.5 eV. Charges that weren't tried can be lower, as the film itself can trap further carriers. A bond is any contact within 0.45 Å of the covalent radii's sum that no third atom bridges at over 80°. Formation energies have the Fermi level at the method's own valence edge, and exchange atoms with Cl₂ molecules. They leave out what the glass itself gained, where undoing the defect shows a gain. An atom's spin or share is that in its Voronoi cell.", "charges_tried": ["+1", "0", "−1"], "site": "1 of 6", "place_angstrom": [1.25, 1.06, 5.96], "the_host_cells_atoms_by_number_of_bonds_in_r2scan": {"O": {"2": 53, "3": 22}, "Ta": {"5": 9, "6": 20, "7": 1}}, "structure_before_relaxing_made_from_the_r2scan_host": {"lattice_angstrom": [[11.413, -0.349, -0.217], [-0.349, 11.32, 0.13], [-0.217, 0.13, 11.125]], "positions_angstrom": {"O1": [8.39, 8.03, 9.64], "O2": [5.21, 3.06, 1.51], "O3": [7.69, 10.3, 8.72], "O4": [4.25, 1.83, 8.13], "O5": [6.27, 1.08, 4.28], "O6": [5.85, 6.81, 9.1], "O7": [4.13, 5.44, 6.31], "O8": [10.69, 1.02, 4.06], "O9": [8.63, 0.53, 6.04], "O10": [5.92, 9.08, 10.5], "O11": [3.2, 9.25, 10.87], "O12": [-0.06, 3.34, 7.17], "O13": [9.57, 10.36, 0.02], "O14": [6.86, 10.73, 1.04], "O15": [0.57, 10.47, 2.25], "O16": [1.5, 1.7, 1.94], "O17": [8.65, 8.27, 1.44], "O18": [6.28, 3.87, 9.94], "O19": [6.14, 5.51, 0.68], "O20": [3.11, 7.39, 8.04], "O21": [9.28, 5.94, 2.8], "O22": [1.87, -0.03, 10.65], "O23": [9.98, 3.54, 9.46], "O24": [7.25, 4.32, 3.04], "O25": [9.88, 3.52, 2.8], "O26": [8.43, 2.85, 4.96], "O27": [3.79, 1.83, 3.54], "O28": [4.26, 0.06, 5.82], "O29": [0.79, 9.4, 8.11], "O30": [2.76, 4.32, 2.14], "O31": [4.85, 0.27, 10.2], "O32": [7.99, 2.65, 7.74], "O33": [5.07, 8.6, 1.82], "O34": [8.62, 4.3, 0.26], "O35": [10.56, 4.83, 5.13], "O36": [10.38, 7.06, 7.51], "O37": [-0.1, 9.56, 10.89], "O38": [4.64, -0.11, 1.82], "O39": [7.36, 7.9, 7.12], "O40": [9.51, 7.58, 5.26], "O41": [2.03, 5.76, 4.74], "O42": [10.84, 8.05, 3.03], "O43": [1.51, 5.67, 7.2], "O44": [3.31, 2.27, -0.01], "O45": [3.38, 6.04, 10.67], "O46": [-0.06, 10.22, 5.11], "O47": [5.37, 9.81, 4.08], "O48": [7.79, 2.05, 1.37], "O49": [1.08, 4.5, 9.56], "O50": [0.58, 5.94, 2.25], "O51": [5.66, 3.14, 6.14], "O52": [4.26, 6.37, 3.05], "O53": [8.23, 5.36, 8.29], "O54": [10.3, 0.76, 1.53], "O55": [6.51, 0.71, 7.27], "O56": [1.75, 1.97, 8.68], "O57": [1.31, 8.18, 5.63], "O58": [0.87, 3.44, 4.14], "O59": [4.16, 7.89, 5.22], "O60": [0.0, 1.75, 10.65], "O61": [-0.08, 3.71, 1.16], "O62": [7.08, 7.5, 3.71], "O63": [2.76, 10.75, 8.67], "O64": [1.24, 7.51, 9.92], "O65": [10.34, 6.47, 0.13], "O66": [8.16, 1.45, 9.95], "O67": [2.15, 7.98, 2.87], "O68": [8.76, 9.84, 3.85], "O69": [7.89, 5.47, 5.55], "O70": [9.85, 9.88, 6.76], "O71": [5.2, 9.53, 7.87], "O72": [10.32, 0.97, 8.2], "O73": [2.59, 10.44, 4.03], "O74": [3.85, 4.58, 8.75], "O75": [2.52, 3.27, 6.22], "Ta76": [1.1, 9.34, 3.69], "Ta77": [3.37, 2.61, 1.91], "Ta78": [4.61, 0.02, 3.74], "Ta79": [1.64, 9.44, 9.86], "Ta80": [-0.04, 2.52, 2.77], "Ta81": [3.16, 1.22, 9.7], "Ta82": [8.88, 4.51, 4.22], "Ta83": [5.29, 7.96, 3.55], "Ta84": [5.01, 10.03, 0.52], "Ta85": [5.13, 5.49, 10.12], "Ta86": [-0.27, 8.85, 6.7], "Ta87": [9.63, 10.88, 5.09], "Ta88": [9.72, 8.22, -0.1], "Ta89": [4.08, 3.7, 7.03], "Ta90": [6.92, 3.82, 1.33], "Ta91": [2.92, 6.97, 6.23], "Ta92": [0.11, 2.85, 9.08], "Ta93": [0.8, 4.33, 5.88], "Ta94": [10.36, 4.92, 1.32], "Ta95": [4.39, 11.24, 7.65], "Ta96": [8.16, 3.8, 9.28], "Ta97": [2.38, 6.06, 2.94], "Ta98": [8.63, 6.63, 6.84], "Ta99": [8.56, 0.57, 0.56], "Ta100": [8.53, 0.69, 8.09], "Ta101": [6.61, 8.67, 8.83], "Ta102": [0.32, 0.05, 0.55], "Ta103": [9.0, 7.9, 3.32], "Ta104": [2.12, 6.02, 9.21], "Ta105": [7.01, 1.89, 5.72], "Cl106": [1.25, 1.06, 5.96]}}, "gap_in_hse06_ev": 4.85, "gap_in_r2scan_ev": 3.75, "levels": [{"charges": "+1/0", "above_valence_edge_in_hse06_ev": 2.14, "below_conduction_edge_in_hse06_ev": 2.71, "above_valence_edge_in_r2scan_ev": 1.2}, {"charges": "0/−1", "above_valence_edge_in_hse06_ev": 1.63, "below_conduction_edge_in_hse06_ev": 3.22, "above_valence_edge_in_r2scan_ev": 0.94}, {"charges": "+1/−1", "above_valence_edge_in_hse06_ev": 1.89, "below_conduction_edge_in_hse06_ev": 2.97, "above_valence_edge_in_r2scan_ev": 1.07}], "vertical_levels": [{"from_charge": "0", "to_charge": "+1", "above_valence_edge_in_hse06_ev": -0.32, "below_conduction_edge_in_hse06_ev": 5.18, "notes_on_hse06": ["Here it lies within the valence band."]}, {"from_charge": "0", "to_charge": "−1", "above_valence_edge_in_hse06_ev": 3.31, "below_conduction_edge_in_hse06_ev": 1.55}, {"from_charge": "−1", "to_charge": "0", "above_valence_edge_in_hse06_ev": 0.32, "below_conduction_edge_in_hse06_ev": 4.54}], "u_by_charge_in_hse06_ev": {"0": -0.51}, "states_in_hse06": [{"charge": "+1", "unpaired_electrons": 0, "carriers": "on or beside the defect", "lowest_of_the_charges_tried_at_fermi_levels": "below 1.89 eV", "formation_energy_in_hse06_ev": -0.67, "formation_energy_in_r2scan_ev": -0.17, "correction_included_in_hse06_ev": 0.21, "bonds_of_the_added_Cl": "O at 1.69 Å", "new_bonds_between_anions": ["O46–Cl106 at 1.69 Å"], "unpaired_electrons_tried_in_either_method": [0, 2], "starts": {"HSE06": 1, "r²SCAN": 16}, "largest_force_ev_per_angstrom": 0.039, "relaxed_positions_of_atoms_that_moved_over_0.15_angstrom": {"O8": [10.5, 1.09, 3.95], "O15": [0.68, 10.4, 2.14], "O17": [8.84, 8.35, 1.53], "O42": [10.87, 8.26, 3.37], "O46": [0.19, 10.59, 5.05], "O67": [2.18, 7.94, 2.72], "O70": [9.96, 9.82, 6.61], "Ta76": [1.24, 9.3, 3.56], "Cl106": [1.3, 0.48, 5.81]}}, {"charge": "0", "unpaired_electrons": 1, "carriers": "on or beside the defect", "formation_energy_in_hse06_ev": 1.48, "formation_energy_in_r2scan_ev": 1.03, "bonds_of_the_added_Cl": "Ta at 2.65 Å", "atoms_with_most_spin": [{"atom": "Cl106", "spin": 0.63}, {"atom": "O46", "spin": 0.31, "from_the_added_atom_angstrom": 2.3, "bonds": "Ta at 2.06, Ta at 2.06, Ta at 2.17 Å"}], "unpaired_electrons_tried_in_either_method": [1], "starts": {"HSE06": 1, "r²SCAN": 15}, "largest_force_ev_per_angstrom": 0.031, "relaxed_positions_of_atoms_that_moved_over_0.15_angstrom": {"O8": [10.47, 1.06, 3.9], "Cl106": [1.02, 0.69, 6.16]}}, {"charge": "−1", "unpaired_electrons": 0, "lowest_of_the_charges_tried_at_fermi_levels": "above 1.89 eV", "formation_energy_in_hse06_ev": 3.11, "formation_energy_in_r2scan_ev": 1.96, "correction_included_in_hse06_ev": -0.08, "bonds_of_the_added_Cl": "Ta at 2.38 Å", "unpaired_electrons_tried_in_either_method": [0], "starts": {"HSE06": 1, "r²SCAN": 11}, "largest_force_ev_per_angstrom": 0.029, "relaxed_positions_of_atoms_that_moved_over_0.15_angstrom": {"O8": [10.41, 1.06, 3.84], "O12": [-0.09, 3.49, 7.28], "O42": [10.82, 8.05, 2.81], "O46": [-0.1, 9.96, 5.0], "O56": [1.82, 2.16, 8.76], "O68": [8.88, 9.84, 3.98], "Ta87": [9.84, 11.01, 5.21], "Cl106": [0.79, 0.91, 6.22]}}]}